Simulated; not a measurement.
{"formula": "Ca2Mo3O8", "space_group": "P6_3mc", "property": "infrared spectrum", "method": {"name": "r²SCAN+U (U = 2.7 eV on Mo), from the harmonic vibrations at Γ and the Born charges, with those charges from Berry phases, and with the electronic permittivity in HSE06", "program": "dft", "known_error": "In our tests of r²SCAN on 200 measured infrared and Raman lines of 41 crystals, half of the frequencies were within 1.6% and nine in ten within 7%, soft ones worst, but no intensity was compared with a measurement; none of those tests was on a magnet."}, "notes": ["In our tests HSE06's electronic permittivity was 5% below the measured one in MnO, and 7 to 25% below PBEsol+U's in four oxides.", "By symmetry, the optical modes are 13E2, seen in Raman spectra alone; 9A1 + 12E1, seen in both Raman and infrared spectra; and 3A2 + 10B1 + 3B2, seen in neither.", "Only a few kinds of bond are examined in naming a mode's motion, so it may also stretch others.", "The magnetic order has less symmetry than the atoms, and the modes are averaged over its domains, so any splitting that it causes is left out.", "The lines are at their harmonic, transverse frequencies. Stability away from Γ wasn't calculated. Intensities are areas, averaged over directions and for a mole of the formula as it's written. A relative one has the largest as 100, and is null where symmetry forbids the line. Brackets give the direction of the field that is absorbed. Only the main shares of the kinetic energy are given.", "The remaining notes are on the crystal's structure and ground state.", "The gap in r²SCAN+U may be too narrow, but a U on Mo or W can also open a gap in a crystal that is really a metal.", "r²SCAN+U can choose the wrong magnetic order, or give one to a crystal that really has none."], "caution": "The crystal's structure or ground state is in some doubt; see the notes after the results.", "structure": {"cell": {"a": 6.361, "c": 10.209}, "sites": [["Ca", "2b", "1/3", "2/3", 0], ["Ca", "2b", "1/3", "2/3", 0.3851], ["Mo", "6c", 0.1645, 0.8355, 0.6684], ["O", "2a", 0, 0, 0.0657], ["O", "2b", "1/3", "2/3", 0.7774], ["O", "6c", 0.1623, 0.8377, 0.2522], ["O", "6c", 0.4732, 0.5268, 0.5577]], "relaxed_in": "r²SCAN+U (U = 2.7 eV on Mo)", "starting_structure": "a calculated one from the Alexandria database"}, "values": {"infrared_active_lines": 21, "strongest_line_cm-1": 383, "its_intensity_km_per_mol": 3841, "total_intensity_km_per_mol": 12007, "highest_polar_longitudinal_frequency_cm-1": 671, "lines": [{"frequency_cm-1": 65, "symmetry": "E2", "relative_intensity": null, "raman_active": true, "kinetic_energy": "Mo 73%, O 23%"}, {"frequency_cm-1": 102, "symmetry": "B1", "relative_intensity": null, "raman_active": false, "kinetic_energy": "Mo 62%, O 26%"}, {"frequency_cm-1": 111, "symmetry": "A2", "relative_intensity": null, "raman_active": false, "kinetic_energy": "Mo 93%"}, {"frequency_cm-1": 112, "symmetry": "B2", "relative_intensity": null, "raman_active": false, "kinetic_energy": "Mo 93%"}, {"frequency_cm-1": 139, "symmetry": "E2", "relative_intensity": null, "raman_active": true, "kinetic_energy": "Ca 44%, Mo 43%"}, {"frequency_cm-1": 150, "symmetry": "E1 (⊥ c)", "relative_intensity": 3, "raman_active": true, "kinetic_energy": "Mo 79%"}, {"frequency_cm-1": 157, "symmetry": "A1 (∥ c)", "relative_intensity": 3, "raman_active": true, "kinetic_energy": "Ca 71%, O 26%"}, {"frequency_cm-1": 163, "symmetry": "E2", "relative_intensity": null, "raman_active": true, "kinetic_energy": "O 39%, Mo 32%, Ca 29%"}, {"frequency_cm-1": 167, "symmetry": "E1 (⊥ c)", "relative_intensity": 3, "raman_active": true, "kinetic_energy": "Ca 39%, O 31%, Mo 30%"}, {"frequency_cm-1": 186, "symmetry": "B1", "relative_intensity": null, "raman_active": false, "kinetic_energy": "Ca 78%"}, {"frequency_cm-1": 190, "symmetry": "E2", "relative_intensity": null, "raman_active": true, "kinetic_energy": "O 58%, Ca 24%, Mo 18%"}, {"frequency_cm-1": 197, "symmetry": "E1 (⊥ c)", "relative_intensity": 14, "raman_active": true, "kinetic_energy": "O 60%, Ca 26%"}, {"frequency_cm-1": 209, "symmetry": "E2", "relative_intensity": null, "raman_active": true, "kinetic_energy": "Mo 45%, Ca 38%, O 17%"}, {"frequency_cm-1": 248, "symmetry": "E1 (⊥ c)", "relative_intensity": 5, "raman_active": true, "kinetic_energy": "Ca 69%, O 16%"}, {"frequency_cm-1": 264, "symmetry": "A1 (∥ c)", "relative_intensity": 10, "raman_active": true, "kinetic_energy": "Ca 76%"}, {"frequency_cm-1": 274, "symmetry": "B1", "relative_intensity": null, "raman_active": false, "kinetic_energy": "O 55%, Ca 43%"}, {"frequency_cm-1": 276, "symmetry": "E1 (⊥ c)", "relative_intensity": 7, "raman_active": true, "kinetic_energy": "Mo 55%, O 34%"}, {"frequency_cm-1": 283, "symmetry": "B1", "relative_intensity": null, "raman_active": false, "kinetic_energy": "O 43%, Ca 40%, Mo 17%"}, {"frequency_cm-1": 301, "symmetry": "E2", "relative_intensity": null, "raman_active": true, "kinetic_energy": "Mo 40%, Ca 32%, O 27%"}, {"frequency_cm-1": 303, "symmetry": "A1 (∥ c)", "relative_intensity": 0, "raman_active": true, "kinetic_energy": "O 64%, Mo 18%, Ca 18%"}, {"frequency_cm-1": 355, "symmetry": "B1", "relative_intensity": null, "raman_active": false, "kinetic_energy": "Mo 75%"}, {"frequency_cm-1": 358, "symmetry": "A1 (∥ c)", "relative_intensity": 0, "raman_active": true, "kinetic_energy": "Mo 71%, O 16%"}, {"frequency_cm-1": 360, "symmetry": "E1 (⊥ c)", "relative_intensity": 68, "raman_active": true, "kinetic_energy": "O 67%, Mo 17%, Ca 16%"}, {"frequency_cm-1": 370, "symmetry": "E2", "relative_intensity": null, "raman_active": true, "kinetic_energy": "O 71%", "motion": "stretches Mo–O"}, {"frequency_cm-1": 371, "symmetry": "A2", "relative_intensity": null, "raman_active": false, "kinetic_energy": "O 98%", "motion": "stretches Mo–O"}, {"frequency_cm-1": 373, "symmetry": "B2", "relative_intensity": null, "raman_active": false, "kinetic_energy": "O 98%", "motion": "stretches Mo–O"}, {"frequency_cm-1": 383, "symmetry": "E1 (⊥ c)", "relative_intensity": 100, "raman_active": true, "kinetic_energy": "O 86%", "motion": "stretches Mo–O"}, {"frequency_cm-1": 388, "symmetry": "E2", "relative_intensity": null, "raman_active": true, "kinetic_energy": "O 82%", "motion": "stretches Mo–O"}, {"frequency_cm-1": 449, "symmetry": "E1 (⊥ c)", "relative_intensity": 35, "raman_active": true, "kinetic_energy": "O 98%", "motion": "stretches Mo–O"}, {"frequency_cm-1": 450, "symmetry": "E2", "relative_intensity": null, "raman_active": true, "kinetic_energy": "O 97%", "motion": "stretches Mo–O"}, {"frequency_cm-1": 456, "symmetry": "A1 (∥ c)", "relative_intensity": 6, "raman_active": true, "kinetic_energy": "O 91%", "motion": "stretches Mo–O"}, {"frequency_cm-1": 456, "symmetry": "E2", "relative_intensity": null, "raman_active": true, "kinetic_energy": "O 96%", "motion": "stretches Mo–O"}, {"frequency_cm-1": 457, "symmetry": "E1 (⊥ c)", "relative_intensity": 8, "raman_active": true, "kinetic_energy": "O 96%", "motion": "stretches Mo–O"}, {"frequency_cm-1": 460, "symmetry": "B1", "relative_intensity": null, "raman_active": false, "kinetic_energy": "O 92%", "motion": "stretches Mo–O"}, {"frequency_cm-1": 464, "symmetry": "B2", "relative_intensity": null, "raman_active": false, "kinetic_energy": "O 95%", "motion": "stretches Mo–O"}, {"frequency_cm-1": 465, "symmetry": "A2", "relative_intensity": null, "raman_active": false, "kinetic_energy": "O 95%", "motion": "stretches Mo–O"}, {"frequency_cm-1": 491, "symmetry": "E1 (⊥ c)", "relative_intensity": 0, "raman_active": true, "kinetic_energy": "O 90%"}, {"frequency_cm-1": 495, "symmetry": "E2", "relative_intensity": null, "raman_active": true, "kinetic_energy": "O 91%"}, {"frequency_cm-1": 495, "symmetry": "A1 (∥ c)", "relative_intensity": 10, "raman_active": true, "kinetic_energy": "O 88%"}, {"frequency_cm-1": 512, "symmetry": "A1 (∥ c)", "relative_intensity": 11, "raman_active": true, "kinetic_energy": "O 82%, Mo 17%", "motion": "stretches Mo–O"}, {"frequency_cm-1": 521, "symmetry": "B1", "relative_intensity": null, "raman_active": false, "kinetic_energy": "O 90%", "motion": "stretches Mo–O"}, {"frequency_cm-1": 550, "symmetry": "B1", "relative_intensity": null, "raman_active": false, "kinetic_energy": "O 90%"}, {"frequency_cm-1": 569, "symmetry": "E2", "relative_intensity": null, "raman_active": true, "kinetic_energy": "O 88%", "motion": "stretches Mo–O"}, {"frequency_cm-1": 572, "symmetry": "E1 (⊥ c)", "relative_intensity": 19, "raman_active": true, "kinetic_energy": "O 87%", "motion": "stretches Mo–O"}, {"frequency_cm-1": 590, "symmetry": "A1 (∥ c)", "relative_intensity": 7, "raman_active": true, "kinetic_energy": "O 97%"}, {"frequency_cm-1": 619, "symmetry": "E2", "relative_intensity": null, "raman_active": true, "kinetic_energy": "O 99%", "motion": "stretches Mo–O"}, {"frequency_cm-1": 620, "symmetry": "E1 (⊥ c)", "relative_intensity": 0, "raman_active": true, "kinetic_energy": "O 99%", "motion": "stretches Mo–O"}, {"frequency_cm-1": 625, "symmetry": "B1", "relative_intensity": null, "raman_active": false, "kinetic_energy": "O 91%", "motion": "stretches Mo–O"}, {"frequency_cm-1": 634, "symmetry": "A1 (∥ c)", "relative_intensity": 2, "raman_active": true, "kinetic_energy": "O 99%", "motion": "stretches Mo–O"}, {"frequency_cm-1": 661, "symmetry": "B1", "relative_intensity": null, "raman_active": false, "kinetic_energy": "O 91%", "motion": "stretches Mo–O"}]}, "ground_state": {"method": "r²SCAN+U", "program": "dft", "energy_above_hull_meV_per_atom": 84, "magnetic_order": "antiferromagnetic"}, "notes_on_the_results": {"notes": ["The Born charges, as means over directions and each element's atoms, are 2.59 for Ca, 4.42 for Mo and −2.30 for O. A line's dipole needn't follow from the mean Born charges, since their principal values run from 2.26 to 3.44 for Ca, from 1.81 to 6.69 for Mo and from −3.60 to −0.99 for O.", "The remaining notes are on the crystal's structure and ground state.", "Another structure of this formula, one from the Materials Project in space group P-1, lies 36 meV per atom below the crystal.", "In its magnetic order, a distortion strains the crystal by up to 0.5% and shifts atoms by up to 0.03 Å, which is averaged out in the structure that is given.", "A U works against bonds between atoms of Mo or W, and favours moments in their place. In this crystal, atoms of Mo or W have moments, and their polyhedra share edges or faces. Not all such neighbours really bond. But if these do, their moments, their couplings and the gap may be false, and a form with shorter bonds may be more stable. An oxide may also seem much more stable than it is: of 36 with such moments, the U lowered the energy above the hull in 28, and by over 100 meV per atom in 11."]}, "run_times": {"this_property": ["r²SCAN+U finite-difference Γ-point phonons with their ground state (52 atoms, 24 k-points, spin-polarised): 2.0 h on 16 vCPUs (Intel Xeon).", "r²SCAN+U single point with Berry-phase polarisation, 47 runs (52 atoms, 45 k-points, spin-polarised): 41 s to 3.9 min each on 16 vCPUs, summing to 85 min.", "HSE06 single point (52 atoms, 12 k-points, spin-polarised): 18 min on 16 vCPUs (AMD EPYC).", "HSE06 DFPT permittivity and Born charges with their ground state (52 atoms, 12 k-points, further k-points of its own for the field's response, spin-polarised): 11 min on 32 vCPUs (AMD EPYC).", "Together these used 66 vCPU-hours."]}}